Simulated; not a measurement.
{"formula": "CaCo3Si2", "space_group": "Imma", "property": "relaxed structure and formation energy", "method": {"name": "r²SCAN", "program": "dft", "known_error": "On magnetic metals in our tests, it missed measured formation enthalpies by 0.08 eV per atom and volumes by 2% on average. Its competing phases and elements may have used any of our builds. Put on one zero, their energies agreed within 0.13 meV per atom in nine of ten, but about one magnetic run in fifty ended in another state."}, "notes": ["A learned potential took the relaxation's first steps, and DFT finished it. No distortion of lower symmetry was looked for, except any that an order of spins or orbitals brings, so the crystal may be unstable against one.", "The hull is built from a list of measured and predicted phases of these elements, in the same method. Most of those were relaxed by a learned potential and then loosely by DFT, which in a few left the potential's cell as it was.", "In our tests the cohesive energies of 22 transition metals missed by 0.4 eV per atom on average, and a compound carries its elements' errors in proportion.", "The states at the Fermi level are averaged over about 0.1 eV.", "A label such as Co1 counts that element's sites, in the structure's order.", "The formation energy is relative to fcc Ca, ferromagnetic fcc Co (lower in r²SCAN than its usual form) and diamond Si.", "r²SCAN puts the magnetic metals Cr, Fe and Co too low in energy beside many of their compounds, so one that has been made can seem unstable, most of all where that element is among its competing phases. In our tests, the formation energies of CoSb, Co₂P, Zr₂Co, HfCo₂, FeGe, FeSi and Cr₃Si lay about 0.1 to 0.2 eV per atom above measured ones, but those of Pt's alloys with Cr or Fe (CrPt₃, FePt, FePt₃ and Fe₃Pt) lay about as far below.", "r²SCAN can give a metal moments that are too large, or that the real one lacks, and can choose the wrong order."], "values": {"formation_energy_eV_per_atom": -0.404, "energy_above_hull_meV_per_atom": 52, "cohesive_energy_eV_per_atom": 4.67, "band_gap_eV": 0.0, "states_at_fermi_level_per_eV_per_atom": 0.42, "unenhanced_sommerfeld_coefficient_mJ_per_K2_per_mol_of_atoms": 0.98, "density_g_per_cm3": 5.57, "volume_Å3_per_atom": 13.56, "magnetic_order": "antiferromagnetic", "kind_of_order_is_decided_in_this_method": true, "net_moment_μB_per_formula_unit": 0.0, "dimensions_of_bonding": 3, "is_polar": false, "nearest_neighbours_Å": {"Co–Si": 2.26, "Ca–Co": 2.95}, "neighbours": {"Ca": "12 Co at 2.95 to 3.33 Å, 6 Si (2 at 2.99, 2 at 3.02 and 2 at 3.22 Å) and 2 Ca at 3.34 Å", "Co1": "4 Si at 2.34 Å, 4 Co at 2.67 Å and 4 Ca (2 at 3.00 and 2 at 3.26 Å)", "Co2": "4 Si (2 at 2.26 and 2 at 2.28 Å), 5 Co (2 at 2.67, 2 at 2.69 and 1 at 2.86 Å) and 4 Ca (2 at 2.95 and 2 at 3.33 Å)", "Si": "6 Co (2 at 2.26, 2 at 2.28 and 2 at 2.34 Å), 1 Si at 2.50 Å and 3 Ca (1 at 2.99, 1 at 3.02 and 1 at 3.22 Å)"}, "lowest_mixture_of_other_formulas": [{"formula": "CaCo2Si2", "space_group": "I4/mmm", "share_of_atoms": 0.833, "formation_energy_eV_per_atom": -0.547, "structure_is_from": "the Materials Project"}, {"formula": "Co", "share_of_atoms": 0.167}], "energy_above_that_mixture_meV_per_atom": 52}, "structure": {"cell": {"a": 6.662, "b": 9.212, "c": 5.302}, "sites": [["Ca", "4e", 0, 0.25, 0.7213], ["Co", "4c", 0.25, 0.25, 0.25], ["Co", "8f", 0.2855, 0, 0], ["Si", "8h", 0, 0.0746, 0.1968]], "relaxed_in": "r²SCAN", "before_relaxation": {"source": "a calculated one, made by putting other elements into a structure from the Materials Project or the Crystallography Open Database and relaxing it with the learned potential PET-OMat", "space_group": "Imma", "cell": {"a": 6.857, "b": 9.124, "c": 5.284}, "sites": [["Ca", "4e", 0, 0.25, 0.7243], ["Co", "4c", 0.25, 0.25, 0.25], ["Co", "8f", 0.2757, 0, 0], ["Si", "8h", 0, 0.0801, 0.2086]]}}, "notes_on_the_results": {"notes": ["Another structure of this formula, one from Alexandria in space group P6/mmm, lies 34 meV per atom above the crystal."]}, "run_times": {"relaxation_and_ground_state": ["The learned potential PET-OMat, first guess at the structure, which DFT may not use (12 atoms): 8 s on 4 vCPUs (Intel Xeon).", "r²SCAN single point (12 atoms, 72 k-points, spin-polarised): 31 s on 4 vCPUs (AMD EPYC 9R45).", "r²SCAN single point (12 atoms, 576 k-points, spin-polarised): 33 s on 16 vCPUs (AMD EPYC).", "r²SCAN single point (24 atoms, 280 k-points, spin-polarised): 4 s on one H100 GPU.", "r²SCAN relaxation (12 atoms, 240 k-points, spin-polarised, 7 steps): 42 s on 4 vCPUs (Intel Xeon 6975P-C).", "r²SCAN relaxation (24 atoms, 120 k-points, spin-polarised, 5 steps): 1.9 min on 16 vCPUs (Intel Xeon).", "r²SCAN relaxation (12 atoms, 240 k-points, 6 steps): 4 s on one H100 GPU.", "r²SCAN single point (12 atoms, 288 k-points, light settings): 16 s on 4 vCPUs (Intel Xeon).", "r²SCAN single point, 9 runs (spin-polarised, light settings): from 6 s (12 atoms, 288 k-points) to 89 s (24 atoms, 144 k-points) on 16 vCPUs, summing to 6.4 min.", "r²SCAN single point, 2 runs (spin-polarised, light settings): 20 s (12 atoms, 288 k-points) and 16 min (24 atoms, 180 k-points) on 16 vCPUs.", "r²SCAN relaxation (24 atoms, 120 k-points, spin-polarised, 6 steps): 2.9 min on 16 vCPUs (AMD EPYC).", "r²SCAN relaxation (24 atoms, 120 k-points, spin-polarised, 5 steps): 71 s on 16 vCPUs (Intel Xeon).", "r²SCAN single point with band energies (24 atoms, 280 k-points, bands at 150 k-points, spin-polarised): 4.1 min on 16 vCPUs (Intel Xeon).", "Together these used 8.9 vCPU-hours and 7 s of an H100."]}}